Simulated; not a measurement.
{"formula": "TaNb3Se8", "space_group": "R-3m", "property": "band gap", "method": {"name": "HSE06, without phonons or spin–orbit coupling", "program": "dft", "known_error": "In our tests HSE06 closed several narrow gaps, of up to 0.3 eV, and an optical one of 0.75 eV. A zero can also be false where the real crystal has a lower symmetry."}, "notes": ["The calculation keeps the crystal's symmetry, so it could miss a gap that needs orbitals or charges to order, or atoms to pair.", "The remaining notes are on the crystal's structure and ground state.", "The crystal lies 50 meV per atom above another structure of this formula, one built by analogy with a form of Nb₃MoSe₈, in space group Pm."], "caution": "The crystal's structure or ground state is in some doubt; see the notes after the results.", "structure": {"cell": {"a": 6.967, "c": 19.338}, "sites": [["Ta", "3a", 0, 0, 0], ["Nb", "9e", 0.5, 0, 0], ["Se", "6c", 0, 0, 0.248], ["Se", "18h", 0.1657, 0.8343, 0.0851]], "relaxed_in": "r²SCAN+rVV10", "starting_structure": "a calculated one from the Alexandria database"}, "values": {"band_gap_eV": 0.0, "band_gap_with_spin_orbit_eV": null}, "ground_state": {"method": "r²SCAN+rVV10", "program": "dft", "energy_above_hull_meV_per_atom": 50, "band_gap_eV": 0.0, "band_gap_with_spin_orbit_eV": 0.0, "magnetic_order": "none", "kind_of_order_is_decided_in_this_method": false}, "notes_on_the_results": {"notes": ["HSE06 with spin–orbit coupling wasn't run, since so plain a metal would have no gap with it either.", "The remaining notes are on the crystal's structure and ground state.", "The crystal's relaxation began in space group C2/m with 12 atoms in the primitive cell, and ended within 0.03 Å of the higher symmetry of space group R-3m.", "The magnetic order is undecided, since the lowest states are too close to rank with confidence."]}, "run_times": {"this_property": ["HSE06 single point with band energies (12 atoms, 60 k-points, bands at 12 k-points): 63 s on 16 vCPUs (Intel Xeon).", "HSE06 single point (12 atoms, 60 k-points): 36 s on 16 vCPUs (Intel Xeon).", "Together these used 26 vCPU-minutes."]}}